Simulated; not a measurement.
{"formula": "Ba2AlSn2F11", "space_group": "P3_2", "property": "relaxed structure and formation energy", "method": {"name": "r²SCAN", "program": "dft", "known_error": "On oxides and halides in our tests, it missed measured formation enthalpies by 0.07 eV per atom and volumes by 1% on average. Its competing phases and elements may have used any of our builds. Put on one zero, their energies agreed within 0.13 meV per atom in nine of ten, but about one magnetic run in fifty ended in another state."}, "notes": ["A learned potential took the relaxation's first steps, and DFT finished it. No distortion of lower symmetry was looked for, except any that an order of spins or orbitals brings, so the crystal may be unstable against one.", "The values with spin–orbit coupling rest on a further run, with no atom moved. All the others leave it out.", "The hull is built from a list of measured and predicted phases of these elements, in the same method. Most of those were relaxed by a learned potential and then loosely by DFT, which in a few left the potential's cell as it was.", "A label such as Ba1 counts that element's sites, in the structure's order.", "The formation energy is relative to bcc Ba, fcc Al, grey Sn and F₂ molecules.", "The gap of a halide in r²SCAN is typically 25 to 35% too narrow, by our tests."], "structure": {"cell": {"a": 7.67, "c": 15.925}, "sites": [["Ba", "3a", 0.0129, 0.1819, 0], ["Ba", "3a", 0.4505, 0.0748, 0.8007], ["Al", "3a", 0.1267, 0.4751, 0.2079], ["Sn", "3a", 0.058, 0.3663, 0.7515], ["Sn", "3a", 0.3283, 0.2696, 0.5718], ["F", "3a", 0.0187, 0.4069, 0.3105], ["F", "3a", 0.0356, 0.7332, 0.7815], ["F", "3a", 0.0223, 0.1927, 0.5867], ["F", "3a", 0.0462, 0.1986, 0.2026], ["F", "3a", 0.1353, 0.1369, 0.7485], ["F", "3a", 0.1689, 0.6301, 0.5772], ["F", "3a", 0.1676, 0.7254, 0.214], ["F", "3a", 0.2131, 0.498, 0.1016], ["F", "3a", 0.3629, 0.2301, 0.0455], ["F", "3a", 0.4002, 0.1312, 0.196], ["F", "3a", 0.5145, 0.1335, 0.4985]], "relaxed_in": "r²SCAN", "before_relaxation": {"source": "a calculated one from the Alexandria database", "space_group": "P3_2", "cell": {"a": 7.825, "c": 15.991}, "sites": [["Ba", "3a", 0.0202, 0.1757, 0], ["Ba", "3a", 0.4546, 0.0798, 0.8017], ["Al", "3a", 0.1256, 0.4724, 0.2081], ["Sn", "3a", 0.0672, 0.3757, 0.752], ["Sn", "3a", 0.3358, 0.2725, 0.5701], ["F", "3a", 0.0165, 0.4006, 0.3113], ["F", "3a", 0.026, 0.7172, 0.7762], ["F", "3a", 0.0282, 0.2015, 0.585], ["F", "3a", 0.0449, 0.199, 0.1988], ["F", "3a", 0.1462, 0.1441, 0.7471], ["F", "3a", 0.1636, 0.6342, 0.5768], ["F", "3a", 0.1717, 0.7219, 0.2171], ["F", "3a", 0.208, 0.4995, 0.1], ["F", "3a", 0.3692, 0.2253, 0.0472], ["F", "3a", 0.4086, 0.1234, 0.201], ["F", "3a", 0.5201, 0.133, 0.5001]]}}, "values": {"formation_energy_eV_per_atom": -3.428, "energy_above_hull_meV_per_atom": 57, "cohesive_energy_eV_per_atom": 4.92, "band_gap_eV": 4.61, "gap_is_direct": true, "least_direct_gap_eV": 4.61, "density_g_per_cm3": 4.59, "volume_Å3_per_atom": 16.9, "magnetic_order": "none", "formation_energy_with_spin_orbit_eV_per_atom": -3.424, "band_gap_with_spin_orbit_eV": 4.59, "least_direct_gap_with_spin_orbit_eV": 4.59, "dimensions_of_bonding": 3, "is_polar": true, "nearest_neighbours_Å": {"Al–F": 1.77, "Sn–F": 2.07, "Ba–F": 2.58}, "neighbours": {"Ba1": "8 F at 2.62 to 3.06 Å [1 more F at 3.23 Å]", "Ba2": "9 F at 2.58 to 3.02 Å", "Al": "6 F at 1.77 to 1.89 Å [AlF₆ octahedron, angles 82 to 95°]", "Sn1": "4 F (3 at 2.12 to 2.17 and 1 at 2.52 Å) [SnF₄, all to one side, with angles of 70 to 136°; 2 more F at 2.89 to 2.94 Å]", "Sn2": "5 F (3 at 2.07 to 2.18 and 2 at 2.45 to 2.73 Å) [1 more F at 2.93 Å]", "F1, F7 and F11": "1 Al at 1.79 to 1.88 Å, 1 Ba at 2.58 to 2.79 Å and 1 Sn at 2.45 to 2.73 Å", "F2, F3, F5, F9 and F10": "1 Sn at 2.07 to 2.17 Å and 2 Ba at 2.62 to 2.96 Å", "F4": "1 Al at 1.89 Å, 1 Sn at 2.18 Å (Al–F–Sn 102°) and 1 Ba at 3.06 Å", "F6": "1 Al at 1.77 Å and 1 Ba at 2.59 Å", "F8": "1 Al at 1.79 Å and 2 Ba at 2.67 and 3.02 Å"}, "shortest_distances_of_other_pairs_Å": {"Al–Sn": 3.16, "Ba–Al": 3.75, "Sn–Sn": 3.79, "Ba–Sn": 3.81}, "lowest_mixture_of_other_formulas": [{"formula": "Ba3Al2F12", "space_group": "Pnnm", "share_of_atoms": 0.531, "formation_energy_eV_per_atom": -4.107, "structure_is_from": "the Materials Project"}, {"formula": "SnF2", "space_group": "Pbcn", "share_of_atoms": 0.281, "formation_energy_eV_per_atom": -2.406, "structure_is_from": "our own calculations"}, {"formula": "BaSnF4", "space_group": "P4/nmm", "share_of_atoms": 0.188, "formation_energy_eV_per_atom": -3.338, "structure_is_from": "the Materials Project"}], "energy_above_that_mixture_meV_per_atom": 57}, "notes_on_the_results": {"notes": ["Through its 8 F, Ba1 shares edges with 2 Ba and 3 Sn, and corners with 2 Ba, 3 Al and 1 Sn. Through its 9 F, Ba2 shares edges with 2 Ba, 1 Al and 2 Sn, and corners with 2 Ba, 2 Al and 3 Sn. Through its 6 F, Al shares a face with 1 Sn, an edge with 1 Ba, and corners with 5 Ba and 1 Sn. Through its 4 F, Sn1 shares edges with 3 Ba, and corners with 1 Ba and 1 Al. Through its 5 F, Sn2 shares a face with 1 Al, edges with 2 Ba, and corners with 3 Ba.", "Another structure of this formula, one from the Materials Project in space group P3_2 too but with its atoms arranged differently, lies 9 meV per atom below the crystal. That structure has a formation energy of −3.436 eV per atom and 16.1 Å³ per atom, and is listed with 48 atoms in its primitive cell. On its own mesh of k-points, that structure's gap is 4.7 eV in r²SCAN.", "The SnF₂ in the mixture lies 4 meV per atom below a measured form, which is in space group C2/c (COD 1523455).", "No moments survive from a start with parallel spins.", "The band gap is direct, at M."]}, "run_times": {"relaxation_and_ground_state": ["The learned potential PET-MAD, first guess at the structure, which DFT may not use (48 atoms): 20 s on 4 vCPUs (AMD EPYC).", "r²SCAN single point, 2 runs (48 atoms): 18 s (12 k-points, spin-polarised) and 44 s (75 k-points) on 16 vCPUs (Intel Xeon).", "r²SCAN single point (48 atoms, 9 k-points): 35 s on 4 vCPUs (Intel Xeon).", "r²SCAN relaxation (48 atoms, 12 k-points, 8 steps): 39 s on 16 vCPUs (Intel Xeon).", "r²SCAN single point with band energies, 2 runs (48 atoms, 12 k-points): 46 s (bands at 30 k-points) and 49 s (bands at 38 k-points) on 16 vCPUs (Intel Xeon).", "r²SCAN+SOC single point with band energies (48 atoms, 9 k-points, bands at 10 k-points): 2.3 min on 16 vCPUs (Intel Xeon).", "Together these used 93 vCPU-minutes."]}}